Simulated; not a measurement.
{"formula": "LaNiSn", "space_group": "Pnma", "property": "vacancy", "of": {"defect": "Sn vacancy", "charge": 0}, "method": {"name": "r²SCAN supercell, relaxed in a fixed cell", "program": "dft", "known_error": "In 25 pure metals the vacancy's energy was 0.3 eV from the measured one on average and up to 1.1 eV off; no alloy or metallic compound was checked, and of magnetic compounds only two oxides, whose O vacancies were 0.3 and 0.9 eV too high."}, "notes": ["It is in a supercell of 48 atoms that repeats every 10.7 Å.", "In the compound the chemical potential of Sn is at most its element's, and wherever it is lower, the vacancy costs less by as much.", "The values leave out spin–orbit coupling."], "values": {"formation_energy_with_its_atom_put_in_its_element_eV": 2.43, "the_same_with_no_atom_moved_eV": 3.15, "element_as": "grey Sn (space group Fd-3m)", "change_of_net_moment_muB": 0.0}, "structure": {"cell": {"a": 7.856, "b": 4.747, "c": 7.216}, "sites": [["La", "4c", 0.0355, 0.25, 0.1859], ["Ni", "4c", 0.3293, 0.25, 0.9262], ["Sn", "4c", 0.1782, 0.25, 0.6045]], "relaxed_in": "r²SCAN", "starting_structure": "a calculated one from the Materials Project"}, "ground_state": {"method": "r²SCAN", "program": "dft", "energy_above_hull_meV_per_atom": 3, "magnetic_order": "none"}, "notes_on_the_results": {"notes": ["Relaxing moves the nearest atoms: 4 Ni by between 0.21 Å inwards and 0.50 Å outwards. The distances that shorten by 0.4 Å or more, to under 3.6 Å, are 2 Ni–Ni from 3.74 to 3.18 Å. One further La atom moves by 1.1 Å.", "A learned potential (PET-OMat) gave DFT its first guess, and found no other low minimum by pushing the atoms around this vacancy. From the undistorted crystal, DFT reached the same energy."]}, "run_times": {"this_property": ["The learned potential PET-OMat, relaxations of a supercell with a vacancy (47 atoms, 1 defect position): 48 s on 16 vCPUs (AMD EPYC).", "r²SCAN relaxation in a fixed cell, 3 runs (16 k-points): from 64 s (48 atoms, 5 steps) to 90 s (47 atoms, 10 steps) on 16 vCPUs (AMD EPYC), summing to 4.0 min.", "r²SCAN single point, 7 runs: from 19 s (12 atoms, 512 k-points) to 3.4 min (47 atoms, 128 k-points) on 16 vCPUs (AMD EPYC), summing to 11 min.", "r²SCAN single point (12 atoms, 64 k-points): 15 s on 4 vCPUs (AMD EPYC).", "Together these used 4.1 vCPU-hours.", "Its runs, timed or not, include those on the perfect crystal, but not any shared ones behind its element's energy."]}}